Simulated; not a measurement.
{"material": "amorphous SiO₂/largely crystalline HfO₂ with an oxide layer of 75% W and 25% Lu", "family": "dipole layers between amorphous silica and largely crystalline hafnia", "design": {"dopant": "Lu", "codopant": "W", "share": 75}, "added_cations_1e14_per_cm2": {"Lu": 1.81, "W": 5.44}, "method": "Learned potentials made this structure. NEP89 quenched the two films, and PET-MAD relaxed them, and then, with every mass set to 25 u, melted the middle of the stack at 5000 K, held it at 3200 K for 4.5 ps, cooled it to 1400 K in 9 ps and then to 100 K, and relaxed it. r²SCAN at 500 eV (PAW, Γ point, dipole correction) then relaxed it for up to 12 steps, towards 0.12 eV/Å. Atoms tagged 0 stayed where the potentials put them, and those tagged 2 moved as one body. The undoped stacks' and crystalline oxides' values were calculated beforehand in the DFT code, with the same PAW files. A threshold shift is the vacuum step of a blank, which is the same stack with a layer of HfO₂, less this stack's.", "check_against_measurements": "This method missed its check: for six elements, differences between mean shifts were 0.32 V off, where 0.25 was allowed and predicting no change gives 0.44. That supports a large change's direction, and not its size. The other quantities are unchecked. No measured shift was compared for Lu. No measured shift was compared for W.", "limits": "There is no silicon channel, gate metal or fixed charge, and the layer was put at the interface by hand. The potentials have no explicit long-range electrostatics. PET-MAD's energies favour large dipoles more than r²SCAN's do, so it probably exaggerates differences between layers. The slab's free faces can set its gap. The melt's height is fixed by an assumed volume for each oxide, which the added thickness mostly repeats.", "note": "This is one small glass. Its step scatters from glass to glass by 0.6 to 1.2 V, depending on the layer, so only the mean of many is a prediction. A state's shares are as the DFT code divides it among the atoms, and another division would give other shares.", "zero_of_the_shifts": "The blank only adds HfO₂ to HfO₂, which should shift nothing, yet its vacuum step lies 0.26 ± 0.05 V from that of the stack with no layer, for an unknown cause. So the zero of these shifts is unsure by about that much, and those from the blank were mostly more negative than the measured ones. This layer's mean shift is negative from the blank and positive from the stack with no layer, so the calculation doesn't show which way it moves a threshold.", "threshold_shift_of_all_cells_V": {"mean": -0.038, "standard_error": 0.074, "cells": 126, "mean_from_the_stack_with_no_layer": 0.243}, "r2SCAN": {"vacuum_step_hafnia_less_silica_eV": -1.507, "slab_gap_eV": 3.039, "highest_filled_state_shares": {"O": 0.94, "Si": 0.0, "Hf": 0.06, "Lu": 0.0, "W": 0.0}, "lowest_empty_state_shares": {"O": 0.4, "Si": 0.01, "Hf": 0.05, "Lu": 0.0, "W": 0.54}, "threshold_shift_V": -0.168, "largest_force_left_eV_per_angstrom": 0.109, "dopants": {"Lu": {"effective_coordination_number": 4.74, "oxygen_bond_angstrom": 2.167, "share_of_its_oxygens_on_Si": 0.1, "share_of_its_oxygens_on_Hf": 0.6}, "W": {"effective_coordination_number": 4.56, "oxygen_bond_angstrom": 1.839, "share_of_its_oxygens_on_Si": 0.38, "share_of_its_oxygens_on_Hf": 0.38}}, "Si_O_Si_bridges": 42, "oxygens_on_one_Si": 13, "O_O_bonds": 0}, "structure_from_the_learned_potentials": {"cell_angstrom": [10.5, 10.5, 31.0], "elements": "O O O Si O O O Si Si Si O O O O Si O O O O O O O O O O Si Si O O O Si Si O Si O O Si O O O Si Si Si O Si O O Si O O O O O O O O Si O Si O O Si Si O Si O Si Si O Si O O O Hf O O Hf O O Hf O O O Hf O O Hf Hf Hf O O Hf Hf O O O Hf Hf O O O O O O O Hf O Hf Hf Hf O O O O O O O Hf O O Hf O O Hf O Hf O O O Hf Hf O Hf O O O O O O O O Hf Hf O Lu O O O W O O O O O O O W O O W W O O O W O O W Lu O O O O", "tags": "10011101101011011000001010011010111000100000101001110010001011000011011122122111111212222111221121222212211112121222111122112111111121211222212111111111111111111111111111111", "positions_angstrom": [[8.687, 9.722, 11.725], [8.244, 7.063, 5.438], [1.873, 1.411, 7.257], [4.406, 1.952, 16.567], [3.73, 3.999, 10.731], [2.177, 6.012, 10.371], [1.326, 9.439, 7.526], [6.446, 6.224, 10.955], [10.299, 2.909, 9.896], [7.905, 9.722, 8.734], [7.434, 2.75, 12.656], [9.821, 8.393, 6.716], [7.376, 7.447, 11.523], [2.295, 3.285, 12.727], [4.308, 3.884, 6.646], [1.891, 1.159, 14.426], [4.899, 2.589, 12.7], [9.495, 9.501, 9.063], [7.973, 9.884, 5.523], [5.726, 4.216, 5.923], [7.394, 2.097, 5.79], [3.8, 10.243, 7.752], [2.677, 5.533, 16.371], [7.485, 3.846, 7.84], [7.202, 5.788, 9.567], [7.238, 3.66, 6.227], [0.405, 1.994, 7.007], [9.819, 1.678, 10.892], [6.363, 4.937, 11.969], [1.698, 5.361, 7.993], [3.751, 7.036, 12.137], [2.68, 9.256, 8.374], [4.022, 2.525, 15.098], [2.29, 9.828, 11.47], [9.376, 0.928, 13.342], [7.784, 0.582, 7.853], [1.443, 4.853, 6.463], [3.001, 4.612, 5.952], [8.061, 9.836, 16.931], [8.394, 4.509, 5.448], [8.338, 4.94, 8.698], [3.43, 1.327, 7.647], [1.965, 6.646, 8.932], [0.536, 7.417, 8.989], [7.245, 9.062, 11.415], [4.382, 4.26, 8.25], [9.238, 4.143, 9.783], [0.031, 8.687, 8.119], [7.431, 8.528, 7.695], [2.391, 9.811, 9.866], [2.802, 8.363, 11.928], [5.98, 9.515, 12.294], [0.649, 3.451, 6.37], [0.347, 5.81, 5.659], [6.897, 9.648, 9.951], [4.195, 2.248, 6.559], [9.213, 5.822, 5.974], [9.158, 5.789, 7.601], [6.067, 3.334, 11.874], [9.852, 1.128, 6.126], [5.946, 2.976, 10.279], [9.824, 0.371, 11.84], [8.248, 0.815, 6.299], [3.086, 7.684, 8.314], [8.273, 8.459, 6.28], [10.147, 2.132, 8.402], [2.349, 4.606, 11.305], [4.5, 3.278, 9.548], [3.798, 1.894, 9.119], [8.739, 0.004, 14.591], [2.948, 5.668, 12.534], [4.903, 6.81, 10.952], [9.15, 1.045, 23.286], [5.226, 9.882, 23.987], [0.84, 9.751, 21.52], [3.952, 2.739, 25.184], [5.425, 6.202, 23.674], [5.602, 9.828, 21.661], [9.549, 7.799, 22.795], [1.935, 4.186, 21.236], [8.145, 7.531, 15.826], [8.54, 5.735, 20.481], [2.953, 2.251, 20.486], [2.846, 7.765, 24.931], [6.162, 5.887, 17.57], [1.058, 4.415, 23.491], [5.319, 2.669, 23.644], [7.779, 1.002, 24.822], [0.388, 6.411, 23.474], [6.433, 7.688, 19.67], [5.773, 2.651, 21.514], [7.006, 0.718, 21.206], [2.605, 4.418, 24.794], [3.406, 9.72, 25.379], [8.836, 3.964, 22.931], [7.25, 6.992, 22.603], [10.487, 2.613, 23.751], [1.482, 0.887, 20.464], [6.025, 8.151, 24.476], [6.874, 5.99, 25.172], [3.812, 4.322, 23.148], [6.34, 4.388, 23.267], [0.784, 2.484, 21.73], [8.74, 9.523, 24.784], [1.151, 8.36, 24.021], [10.001, 6.076, 19.009], [7.874, 10.496, 19.452], [4.974, 6.133, 19.7], [7.29, 4.387, 21.404], [8.001, 7.624, 24.346], [6.289, 4.239, 19.491], [9.148, 2.672, 25.304], [5.591, 5.686, 21.476], [1.474, 2.748, 25.356], [1.576, 6.174, 25.235], [1.13, 0.756, 23.816], [10.15, 7.702, 20.244], [8.201, 7.864, 21.004], [0.244, 9.489, 17.434], [3.512, 4.635, 19.958], [10.237, 9.852, 23.223], [3.879, 7.792, 23.273], [8.35, 9.716, 21.785], [6.911, 4.062, 17.463], [6.163, 0.059, 25.562], [4.711, 2.851, 19.757], [8.244, 2.584, 20.713], [1.546, 6.863, 18.843], [5.63, 1.037, 19.461], [1.705, 8.034, 20.583], [9.465, 2.873, 19.227], [4.304, 10.319, 14.397], [7.912, 4.316, 24.669], [7.817, 2.197, 18.008], [6.443, 0.941, 23.258], [1.461, 6.206, 21.68], [5.749, 9.507, 17.987], [6.673, 2.755, 25.152], [9.304, 6.048, 24.682], [3.829, 0.943, 23.308], [4.03, 6.03, 25.193], [6.703, 7.767, 17.356], [2.705, 1.138, 24.955], [0.21, 6.818, 16.783], [1.774, 10.422, 16.179], [5.864, 1.18, 16.546], [2.402, 8.404, 16.014], [4.639, 7.572, 13.442], [8.326, 2.852, 14.271], [2.567, 9.791, 19.723], [1.13, 3.63, 10.536], [7.288, 9.886, 14.349], [5.657, 8.285, 15.693], [3.676, 7.5, 20.49], [3.214, 1.058, 17.165], [9.733, 3.765, 14.073], [3.2, 1.95, 13.442], [8.588, 1.417, 15.466], [9.889, 9.463, 15.068], [2.487, 7.02, 17.169], [9.628, 8.258, 16.658], [8.86, 4.535, 18.049], [8.669, 7.651, 18.227], [0.269, 1.434, 19.04], [5.497, 9.1, 14.1], [4.074, 7.32, 17.971], [0.736, 10.107, 11.88], [7.003, 0.409, 17.891], [4.673, 9.326, 19.859], [0.425, 4.35, 19.77], [7.31, 3.804, 15.417], [3.109, 0.606, 12.097], [4.893, 3.165, 17.619]]}, "structure_after_r2SCAN": {"cell_angstrom": [10.5, 10.5, 31.0], "elements": "O O O Si O O O Si Si Si O O O O Si O O O O O O O O O O Si Si O O O Si Si O Si O O Si O O O Si Si Si O Si O O Si O O O O O O O O Si O Si O O Si Si O Si O Si Si O Si O O O Hf O O Hf O O Hf O O O Hf O O Hf Hf Hf O O Hf Hf O O O Hf Hf O O O O O O O Hf O Hf Hf Hf O O O O O O O Hf O O Hf O O Hf O Hf O O O Hf Hf O Hf O O O O O O O O Hf Hf O Lu O O O W O O O O O O O W O O W W O O O W O O W Lu O O O O", "tags": "10011101101011011000001010011010111000100000101001110010001011000011011122122111111212222111221121222212211112121222111122112111111121211222212111111111111111111111111111111", "positions_angstrom": [[8.745, 9.72, 11.727], [8.244, 7.063, 5.438], [1.873, 1.411, 7.257], [4.525, 2.028, 16.574], [3.751, 3.998, 10.731], [2.184, 6.015, 10.367], [1.326, 9.439, 7.526], [6.476, 6.233, 10.959], [10.318, 2.916, 9.9], [7.905, 9.722, 8.734], [7.487, 2.776, 12.676], [9.821, 8.393, 6.716], [7.428, 7.44, 11.525], [2.362, 3.294, 12.76], [4.308, 3.884, 6.646], [1.982, 1.192, 14.468], [4.96, 2.58, 12.684], [9.495, 9.501, 9.063], [7.973, 9.884, 5.523], [5.726, 4.216, 5.923], [7.394, 2.097, 5.79], [3.8, 10.243, 7.752], [2.823, 5.608, 16.436], [7.485, 3.846, 7.84], [7.214, 5.795, 9.565], [7.238, 3.66, 6.227], [0.405, 1.994, 7.007], [9.856, 1.681, 10.897], [6.39, 4.944, 11.966], [1.698, 5.361, 7.993], [3.8, 7.063, 12.166], [2.68, 9.256, 8.374], [4.132, 2.566, 15.092], [2.331, 9.842, 11.477], [9.425, 0.94, 13.346], [7.784, 0.582, 7.853], [1.443, 4.853, 6.463], [3.001, 4.612, 5.952], [8.189, 9.909, 16.995], [8.394, 4.509, 5.448], [8.338, 4.94, 8.698], [3.43, 1.327, 7.647], [1.965, 6.646, 8.932], [0.536, 7.417, 8.989], [7.309, 9.054, 11.421], [4.382, 4.26, 8.25], [9.25, 4.145, 9.777], [0.031, 8.687, 8.119], [7.431, 8.528, 7.695], [2.404, 9.815, 9.871], [2.851, 8.383, 11.939], [6.072, 9.512, 12.337], [0.649, 3.451, 6.37], [0.347, 5.81, 5.659], [6.919, 9.644, 9.97], [4.195, 2.248, 6.559], [9.213, 5.822, 5.974], [9.158, 5.789, 7.601], [6.127, 3.337, 11.87], [9.852, 1.128, 6.126], [5.975, 2.981, 10.274], [9.869, 0.379, 11.848], [8.248, 0.815, 6.299], [3.086, 7.684, 8.314], [8.273, 8.459, 6.28], [10.147, 2.132, 8.402], [2.381, 4.626, 11.3], [4.518, 3.274, 9.549], [3.798, 1.894, 9.119], [8.82, 0.037, 14.625], [2.983, 5.693, 12.528], [4.942, 6.835, 10.974], [9.186, 1.137, 23.328], [5.263, 9.974, 24.029], [0.885, 9.85, 21.566], [3.989, 2.831, 25.226], [5.462, 6.294, 23.716], [5.643, 9.936, 21.679], [9.588, 7.893, 22.848], [2.026, 4.27, 21.304], [8.248, 7.599, 15.864], [8.592, 5.821, 20.536], [3.034, 2.342, 20.536], [2.882, 7.856, 24.973], [6.26, 5.971, 17.589], [1.094, 4.507, 23.533], [5.356, 2.761, 23.686], [7.816, 1.094, 24.864], [0.424, 6.503, 23.516], [6.512, 7.769, 19.712], [5.822, 2.742, 21.549], [7.065, 0.807, 21.249], [2.642, 4.51, 24.836], [3.443, 9.811, 25.421], [8.876, 4.053, 22.977], [7.291, 7.082, 22.645], [10.524, 2.705, 23.793], [1.562, 0.979, 20.527], [6.061, 8.242, 24.518], [6.911, 6.082, 25.213], [3.848, 4.414, 23.19], [6.376, 4.48, 23.309], [0.863, 2.573, 21.787], [8.776, 9.615, 24.826], [1.188, 8.452, 24.063], [10.089, 6.147, 19.087], [7.979, 10.604, 19.5], [5.033, 6.217, 19.747], [7.335, 4.472, 21.445], [8.037, 7.716, 24.388], [6.347, 4.327, 19.524], [9.185, 2.764, 25.346], [5.642, 5.777, 21.519], [1.511, 2.84, 25.398], [1.612, 6.265, 25.277], [1.166, 0.848, 23.858], [10.224, 7.766, 20.321], [8.256, 7.938, 21.051], [0.357, 9.541, 17.476], [3.587, 4.718, 20.002], [10.273, 9.944, 23.264], [3.916, 7.884, 23.314], [8.384, 9.795, 21.834], [7.01, 4.155, 17.493], [6.2, 0.151, 25.604], [4.781, 2.928, 19.771], [8.308, 2.678, 20.751], [1.629, 6.954, 18.896], [5.729, 1.126, 19.479], [1.782, 8.125, 20.64], [9.549, 2.958, 19.282], [4.396, 10.361, 14.413], [7.948, 4.408, 24.711], [7.91, 2.292, 18.039], [6.479, 1.033, 23.299], [1.536, 6.297, 21.744], [5.872, 9.589, 18.012], [6.71, 2.846, 25.194], [9.341, 6.14, 24.724], [3.866, 1.035, 23.35], [4.067, 6.122, 25.235], [6.806, 7.842, 17.391], [2.741, 1.23, 24.997], [0.336, 6.887, 16.799], [1.884, 10.482, 16.229], [5.975, 1.245, 16.569], [2.523, 8.465, 16.045], [4.683, 7.603, 13.474], [8.404, 2.881, 14.283], [2.642, 9.889, 19.78], [1.142, 3.64, 10.568], [7.359, 9.932, 14.399], [5.735, 8.311, 15.728], [3.745, 7.593, 20.538], [3.328, 1.148, 17.191], [9.818, 3.779, 14.07], [3.279, 1.963, 13.451], [8.693, 1.461, 15.488], [9.978, 9.513, 15.11], [2.574, 7.095, 17.217], [9.73, 8.312, 16.705], [8.943, 4.629, 18.117], [8.785, 7.723, 18.274], [0.364, 1.534, 19.097], [5.573, 9.12, 14.134], [4.154, 7.437, 18.033], [0.784, 10.121, 11.902], [7.121, 0.498, 17.929], [4.748, 9.399, 19.863], [0.501, 4.437, 19.84], [7.422, 3.847, 15.446], [3.157, 0.613, 12.11], [4.986, 3.244, 17.629]]}, "run_times": ["melt and quench of 2 cells with the learned potential PET-MAD, 64 runs (173 atoms): 2,756 to 6,761 s each on 4 vCPUs (AMD EPYC, Intel Xeon).", "r²SCAN relaxation, 127 runs (173 atoms): 136 to 1,190 s each on 16 vCPUs (AMD EPYC, Intel Xeon).", "HSE06 single point, 4 runs (173 atoms): 491 to 932 s each on 16 vCPUs (AMD EPYC, Intel Xeon)."]}